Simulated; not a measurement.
{"formula": "La6Au2Al", "space_group": "Immm", "property": "core-level shift in X-ray photoemission", "of": {"line": "Au 4f", "reference": "gold, in space group 225"}, "method": {"name": "r²SCAN without spin–orbit coupling, with a core electron lifted to the Fermi level on one atom in a supercell of 36 atoms, and the valence electrons relaxed (ΔSCF). Our own script subtracts the reference crystal's result", "program": "VASP 6.6.1", "known_error": "In our tests on 43 lines of metals it missed the measured shifts by 0.3 eV on average, and Pd's and Pt's in intermetallics were about 0.6 too high."}, "notes": ["The sites of Au are numbered as the structure lists them, and a value without a site is the mean over its atoms.", "A positive shift is a higher binding energy than the reference's. The initial-state part is from the level's depth in the ground state, and the screening part is positive where the hole is screened less well than in the reference. Satellites, vibrations and surfaces are left out.", "The level's depth is from the crystal's own cell, and the screening part from two runs of the supercell with the same settings, with the hole and without. There the hole's atom is a species of its own, and the others may have softer PAW files.", "The reference was calculated at its measured structure."], "caution": "The crystal's structure or ground state is in some doubt; see the notes after the results.", "structure": {"cell": {"a": 10.574, "b": 10.026, "c": 10.788}, "sites": [["La", "8l", 0, 0.2004, 0.1574], ["La", "8m", 0.3135, 0, 0.2499], ["La", "8n", 0.3347, 0.2803, 0], ["Au", "4e", 0.1846, 0, 0], ["Au", "4i", 0, 0, 0.3623], ["Al", "2b", 0, 0.5, 0.5], ["Al", "2d", 0.5, 0, 0.5]], "relaxed_in": "r²SCAN", "starting_structure": "a guess, made by putting other elements into a known structure and scaling its cell"}, "values": {"binding_energy_from_the_fermi_level_eV": 84.82, "binding_energy_shift_eV": 0.82, "initial_state_part_eV": 0.98, "screening_part_eV": -0.16, "binding_energy_from_the_fermi_level_by_site_eV": {"Au1": 84.8, "Au2": 84.84}, "binding_energy_shift_by_site_eV": {"Au1": 0.8, "Au2": 0.84}, "initial_state_part_by_site_eV": {"Au1": 0.95, "Au2": 1.01}, "screening_part_by_site_eV": {"Au1": -0.15, "Au2": -0.17}, "counted_from": "the Fermi level", "reference_counted_from": "the Fermi level"}, "ground_state": {"method": "r²SCAN", "program": "our DFT code", "energy_above_hull_meV_per_atom": 66, "magnetic_order": "none"}, "notes_on_the_results": {"notes": ["The remaining notes are on the crystal's structure and ground state.", "The crystal's relaxation moved far from the starting structure."]}, "run_times": {"this_property": ["VASP, r²SCAN ground state with its core levels, 2 runs: 14 s (1 atom, 23×23×23 k-mesh) and 19 min (18 atoms, 192 k-points) on 16 vCPUs (AMD EPYC).", "VASP, r²SCAN ΔSCF core-level binding energy from a ground state and a core-hole run, 3 runs: from 2.1 min (27 atoms, 4×4×4 k-mesh) to 14 min (36 atoms, 3×3×3 k-mesh) on 16 vCPUs (AMD EPYC), summing to 29 min.", "Together these used 13 vCPU-hours.", "Its runs, timed or not, include those on its reference."]}}